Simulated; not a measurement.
{"material": "amorphous SiO₂/largely crystalline HfO₂ with an oxide layer of 75% Ba and 25% Sr", "family": "dipole layers between amorphous silica and largely crystalline hafnia", "design": {"dopant": "Sr", "codopant": "Ba", "share": 75}, "added_cations_1e14_per_cm2": {"Ba": 5.44, "Sr": 1.81}, "method": "Learned potentials made this structure. NEP89 quenched the two films, and PET-MAD relaxed them, and then, with every mass set to 25 u, melted the middle of the stack at 5000 K, held it at 3200 K for 4.5 ps, cooled it to 1400 K in 9 ps and then to 100 K, and relaxed it. r²SCAN at 500 eV (PAW, Γ point, dipole correction) then relaxed it for up to 12 steps, towards 0.12 eV/Å. Atoms tagged 0 stayed where the potentials put them, and those tagged 2 moved as one body. The undoped stacks' and crystalline oxides' values were calculated beforehand in the DFT code, with the same PAW files. A threshold shift is the vacuum step of a blank, which is the same stack with a layer of HfO₂, less this stack's.", "check_against_measurements": "This method missed its check: for six elements, differences between mean shifts were 0.32 V off, where 0.25 was allowed and predicting no change gives 0.44. That supports a large change's direction, and not its size. The other quantities are unchecked. No measured shift was compared for Ba. Measured with Sr alone, in other stacks: the most negative of five caps of unknown dose (Kirsch et al., Applied Physics Letters, 2008), whose shifts were 0.25 to 0.6 V in size (Sivasubramani et al., VLSI Symposium 2007).", "limits": "There is no silicon channel, gate metal or fixed charge, and the layer was put at the interface by hand. The potentials have no explicit long-range electrostatics. PET-MAD's energies favour large dipoles more than r²SCAN's do, so it probably exaggerates differences between layers. The slab's free faces can set its gap. The melt's height is fixed by an assumed volume for each oxide, which the added thickness mostly repeats.", "note": "This is one small glass. Its step scatters from glass to glass by 0.6 to 1.2 V, depending on the layer, so only the mean of many is a prediction. A state's shares are as the DFT code divides it among the atoms, and another division would give other shares.", "zero_of_the_shifts": "The blank only adds HfO₂ to HfO₂, which should shift nothing, yet its vacuum step lies 0.26 ± 0.05 V from that of the stack with no layer, for an unknown cause. So the zero of these shifts is unsure by about that much, and those from the blank were mostly more negative than the measured ones.", "threshold_shift_of_all_cells_V": {"mean": -1.369, "standard_error": 0.078, "cells": 128, "mean_from_the_stack_with_no_layer": -1.104}, "r2SCAN": {"vacuum_step_hafnia_less_silica_eV": 0.12, "slab_gap_eV": 3.827, "highest_filled_state_shares": {"O": 0.95, "Si": 0.0, "Hf": 0.04, "Ba": 0.01, "Sr": 0.0}, "lowest_empty_state_shares": {"O": 0.65, "Si": 0.29, "Hf": 0.01, "Ba": 0.04, "Sr": 0.01}, "threshold_shift_V": -1.76, "largest_force_left_eV_per_angstrom": 0.13, "dopants": {"Ba": {"effective_coordination_number": 5.25, "oxygen_bond_angstrom": 2.709, "share_of_its_oxygens_on_Si": 0.5, "share_of_its_oxygens_on_Hf": 0.67}, "Sr": {"effective_coordination_number": 5.56, "oxygen_bond_angstrom": 2.588, "share_of_its_oxygens_on_Si": 0.64, "share_of_its_oxygens_on_Hf": 0.64}}, "Si_O_Si_bridges": 40, "oxygens_on_one_Si": 16, "O_O_bonds": 0}, "HSE06_on_that_structure": {"vacuum_step_hafnia_less_silica_eV": 0.017, "slab_gap_eV": 4.812}, "structure_from_the_learned_potentials": {"cell_angstrom": [10.5, 10.5, 30.0], "elements": "O O Si O Si O Si O O O O Si O Si O O Si O O O O O O Si O O O O Si O O O Si Si Si O O Si O O Si O Si O O Si Si O O Si O Si Si O Si Si O O O O O O O O O O O Si O O Si Si O O Hf Hf O O O Hf Hf O O O O Hf Hf O Hf O Hf Hf O O O O O O O Hf Hf O O O O O O O O O Hf Hf O O O Hf Hf O O Hf O Hf O O O O Hf O Hf Hf O Hf Hf O O O O O Hf O Hf O O O O Ba O Sr Ba Ba O Ba O O Ba O O Ba O Sr", "tags": "0000110011101101010100000011000010000101101100111010111101000110010010101112212211121221222121112122111121111221121212222122211122211222121212211111111111111111", "positions_angstrom": [[2.664, 7.051, 7.689], [5.564, 3.476, 8.161], [6.219, 0.589, 7.191], [2.446, 10.055, 9.101], [4.334, 5.53, 13.282], [8.162, 1.888, 10.832], [6.163, 3.412, 6.66], [1.375, 8.033, 5.656], [7.445, 9.945, 10.434], [6.872, 6.587, 10.269], [9.542, 7.876, 12.442], [8.824, 4.387, 7.478], [5.609, 6.089, 12.383], [6.36, 3.378, 15.756], [7.292, 1.156, 8.303], [0.813, 6.2, 11.282], [5.41, 6.345, 6.167], [4.245, 7.039, 10.069], [6.736, 7.254, 5.857], [9.797, 0.143, 9.608], [0.376, 8.959, 7.908], [8.032, 5.595, 8.158], [9.531, 3.603, 8.718], [0.558, 3.048, 8.74], [3.46, 4.846, 8.739], [6.916, 9.828, 6.456], [6.104, 1.828, 15.137], [7.211, 4.174, 14.664], [0.179, 8.973, 6.31], [4.008, 6.889, 5.473], [3.392, 2.081, 8.761], [5.607, 4.732, 5.843], [1.658, 5.575, 12.499], [7.649, 8.38, 6.648], [3.836, 6.4, 8.616], [9.908, 4.815, 6.338], [5.872, 1.86, 6.194], [6.378, 10.044, 11.684], [5.21, 6.528, 7.765], [0.757, 8.78, 10.585], [2.438, 2.878, 11.315], [7.77, 8.082, 8.259], [5.571, 7.053, 11.072], [9.44, 7.012, 9.864], [9.162, 8.438, 6.011], [3.307, 0.58, 8.138], [8.022, 6.82, 9.18], [2.415, 1.491, 12.092], [1.815, 3.972, 12.374], [0.934, 4.253, 6.232], [3.143, 6.198, 12.347], [4.21, 3.451, 9.024], [8.161, 0.759, 9.715], [3.57, 7.906, 16.619], [0.67, 9.757, 9.255], [5.144, 8.27, 16.978], [0.987, 2.714, 5.611], [3.973, 3.366, 10.692], [1.383, 4.032, 7.762], [1.86, 5.415, 5.599], [4.829, 0.07, 7.887], [1.257, 2.928, 10.162], [5.797, 6.746, 17.102], [2.594, 0.757, 6.683], [7.766, 3.491, 6.679], [5.243, 0.652, 11.59], [0.278, 0.039, 5.803], [2.464, 6.873, 6.069], [5.618, 8.564, 11.635], [0.528, 1.597, 7.992], [10.312, 7.466, 11.132], [1.073, 1.298, 6.462], [4.847, 3.947, 16.124], [0.213, 7.556, 16.045], [3.068, 4.85, 20.314], [2.573, 8.772, 24.107], [1.103, 8.776, 22.713], [2.425, 3.036, 19.532], [9.074, 8.784, 22.506], [2.575, 1.771, 24.106], [4.257, 8.69, 20.266], [10.343, 10.48, 20.848], [5.469, 7.195, 20.846], [1.427, 0.024, 24.527], [4.613, 3.513, 20.841], [2.574, 5.269, 24.104], [10.491, 3.522, 22.991], [1.036, 5.237, 19.331], [7.828, 5.274, 24.091], [3.872, 7.021, 24.476], [5.237, 7.023, 23.001], [3.761, 1.568, 20.279], [3.871, 0.022, 24.482], [4.093, 5.306, 18.773], [0.336, 8.445, 18.604], [2.029, 9.076, 14.206], [9.074, 1.773, 22.509], [1.622, 2.232, 16.543], [1.106, 5.271, 22.708], [5.235, 0.023, 23.003], [0.254, 6.459, 17.769], [7.485, 0.205, 17.196], [5.073, 10.489, 20.924], [10.195, 4.665, 17.033], [3.82, 8.777, 22.521], [0.102, 3.459, 20.972], [10.363, 7.138, 20.966], [4.832, 1.537, 18.647], [10.18, 1.952, 18.556], [6.349, 8.774, 22.707], [5.238, 3.522, 23.0], [0.928, 3.346, 17.941], [8.263, 3.721, 20.047], [6.352, 1.771, 22.714], [8.916, 6.278, 18.874], [10.493, 7.023, 22.989], [1.115, 8.801, 20.346], [9.124, 7.026, 24.459], [6.681, 0.021, 24.525], [7.826, 8.774, 24.092], [9.077, 5.275, 22.506], [4.066, 5.678, 16.769], [1.427, 3.523, 24.527], [9.123, 0.026, 24.469], [3.823, 1.77, 22.52], [2.625, 10.21, 20.058], [7.107, 0.043, 15.207], [3.954, 6.244, 14.697], [7.829, 1.772, 24.096], [10.489, 0.026, 22.994], [3.872, 3.518, 24.476], [2.037, 7.411, 15.168], [9.353, 1.907, 20.379], [6.352, 5.274, 22.706], [6.682, 3.526, 24.522], [1.43, 7.02, 24.522], [2.647, 7.437, 20.294], [9.122, 3.524, 24.462], [9.689, 5.203, 20.405], [3.823, 5.269, 22.52], [6.748, 1.561, 18.338], [1.105, 1.774, 22.712], [6.683, 7.025, 24.52], [7.697, 0.908, 19.922], [7.02, 3.247, 17.265], [0.155, 10.428, 16.845], [5.847, 9.079, 15.764], [6.524, 5.205, 19.163], [3.126, 9.528, 11.892], [8.964, 6.061, 14.632], [1.074, 6.0, 13.931], [7.936, 8.782, 20.164], [9.032, 0.082, 14.957], [7.139, 10.216, 13.108], [9.765, 10.491, 12.615], [5.203, 8.916, 18.47], [2.082, 5.786, 16.825], [3.246, 2.138, 14.711], [4.448, 3.956, 13.363], [6.306, 2.805, 12.288]]}, "structure_after_r2SCAN": {"cell_angstrom": [10.5, 10.5, 30.0], "elements": "O O Si O Si O Si O O O O Si O Si O O Si O O O O O O Si O O O O Si O O O Si Si Si O O Si O O Si O Si O O Si Si O O Si O Si Si O Si Si O O O O O O O O O O O Si O O Si Si O O Hf Hf O O O Hf Hf O O O O Hf Hf O Hf O Hf Hf O O O O O O O Hf Hf O O O O O O O O O Hf Hf O O O Hf Hf O O Hf O Hf O O O O Hf O Hf Hf O Hf Hf O O O O O Hf O Hf O O O O Ba O Sr Ba Ba O Ba O O Ba O O Ba O Sr", "tags": "0000110011101101010100000011000010000101101100111010111101000110010010101112212211121221222121112122111121111221121212222122211122211222121212211111111111111111", "positions_angstrom": [[2.664, 7.051, 7.689], [5.564, 3.476, 8.161], [6.219, 0.589, 7.191], [2.446, 10.055, 9.101], [4.463, 5.444, 13.183], [8.27, 1.914, 10.783], [6.163, 3.412, 6.66], [1.375, 8.033, 5.656], [7.42, 9.994, 10.442], [6.935, 6.63, 10.257], [9.624, 7.905, 12.402], [8.824, 4.387, 7.478], [5.712, 6.047, 12.3], [6.789, 3.516, 15.622], [7.292, 1.156, 8.303], [0.895, 6.205, 11.259], [5.41, 6.345, 6.167], [4.302, 7.086, 10.042], [6.736, 7.254, 5.857], [9.803, 0.107, 9.582], [0.376, 8.959, 7.908], [8.032, 5.595, 8.158], [9.531, 3.603, 8.718], [0.558, 3.048, 8.74], [3.46, 4.846, 8.739], [6.916, 9.828, 6.456], [6.648, 1.969, 14.959], [7.498, 4.371, 14.455], [0.179, 8.973, 6.31], [4.008, 6.889, 5.473], [3.392, 2.081, 8.761], [5.607, 4.732, 5.843], [1.753, 5.581, 12.476], [7.649, 8.38, 6.648], [3.836, 6.4, 8.616], [9.908, 4.815, 6.338], [5.872, 1.86, 6.194], [6.506, 10.055, 11.816], [5.21, 6.528, 7.765], [0.817, 8.774, 10.563], [2.446, 2.878, 11.321], [7.77, 8.082, 8.259], [5.632, 7.086, 11.059], [9.513, 7.003, 9.826], [9.162, 8.438, 6.011], [3.307, 0.58, 8.138], [8.076, 6.828, 9.173], [2.414, 1.47, 12.06], [1.822, 3.973, 12.373], [0.934, 4.253, 6.232], [3.262, 6.109, 12.261], [4.21, 3.451, 9.024], [8.179, 0.755, 9.707], [4.148, 7.93, 16.482], [0.691, 9.75, 9.25], [5.703, 8.233, 16.914], [0.987, 2.714, 5.611], [3.95, 3.364, 10.672], [1.383, 4.032, 7.762], [1.86, 5.415, 5.599], [4.829, 0.07, 7.887], [1.251, 2.921, 10.161], [6.325, 6.687, 16.917], [2.594, 0.757, 6.683], [7.766, 3.491, 6.679], [5.358, 0.661, 11.861], [0.278, 0.039, 5.803], [2.464, 6.873, 6.069], [5.717, 8.571, 11.7], [0.528, 1.597, 7.992], [10.388, 7.46, 11.101], [1.073, 1.298, 6.462], [5.231, 3.953, 15.968], [0.561, 7.521, 16.061], [3.673, 4.814, 20.284], [3.206, 8.678, 24.07], [1.735, 8.681, 22.676], [3.065, 2.957, 19.548], [9.706, 8.689, 22.469], [3.208, 1.676, 24.069], [4.868, 8.616, 20.246], [11.021, 10.359, 20.823], [6.104, 7.099, 20.797], [2.06, -0.071, 24.49], [5.238, 3.479, 20.827], [3.207, 5.174, 24.067], [11.124, 3.427, 22.954], [1.608, 5.154, 19.33], [8.46, 5.179, 24.054], [4.505, 6.927, 24.44], [5.87, 6.928, 22.964], [4.504, 1.546, 20.251], [4.504, -0.073, 24.445], [4.617, 5.247, 18.666], [0.954, 8.359, 18.577], [2.4, 9.112, 14.287], [9.707, 1.678, 22.472], [2.248, 2.174, 16.542], [1.738, 5.177, 22.671], [5.868, -0.072, 22.966], [0.745, 6.369, 17.732], [8.167, 0.702, 17.094], [5.722, 10.397, 20.882], [10.784, 4.516, 17.125], [4.452, 8.682, 22.484], [0.606, 3.366, 20.914], [10.983, 6.999, 20.919], [5.751, 1.723, 18.769], [10.851, 1.775, 18.532], [6.982, 8.679, 22.67], [5.871, 3.427, 22.964], [1.546, 3.224, 17.982], [8.76, 3.47, 19.732], [6.984, 1.676, 22.677], [9.423, 6.223, 18.881], [11.125, 6.928, 22.952], [1.762, 8.674, 20.297], [9.757, 6.931, 24.422], [7.314, -0.074, 24.488], [8.459, 8.68, 24.056], [9.71, 5.18, 22.469], [4.54, 5.686, 16.68], [2.06, 3.428, 24.49], [9.755, -0.069, 24.432], [4.456, 1.675, 22.483], [3.284, 10.081, 19.995], [7.635, 0.174, 15.273], [4.166, 6.172, 14.6], [8.462, 1.677, 24.06], [11.122, -0.069, 22.957], [4.504, 3.424, 24.44], [2.379, 7.381, 15.149], [10.078, 1.655, 20.368], [6.984, 5.179, 22.67], [7.315, 3.432, 24.485], [2.062, 6.926, 24.485], [3.282, 7.299, 20.293], [9.755, 3.43, 24.425], [10.246, 5.109, 20.344], [4.456, 5.174, 22.483], [7.654, 2.001, 18.46], [1.738, 1.679, 22.675], [7.316, 6.93, 24.483], [8.436, 0.744, 19.848], [7.503, 3.543, 17.087], [0.68, 10.355, 16.751], [6.535, 9.11, 15.839], [7.057, 5.304, 19.058], [3.23, 9.554, 11.899], [9.055, 6.464, 14.592], [1.253, 6.118, 13.897], [8.487, 8.72, 20.172], [9.509, -0.064, 14.855], [7.428, 10.224, 13.127], [9.996, 10.604, 12.5], [5.788, 8.771, 18.44], [2.561, 5.927, 16.798], [3.778, 1.926, 14.662], [4.584, 3.873, 13.247], [6.623, 2.871, 12.39]]}, "run_times": ["melt and quench of 2 cells with the learned potential PET-MAD, 64 runs (160 atoms): 3,698 to 8,943 s each on 4 vCPUs (AMD EPYC, Intel Xeon).", "r²SCAN relaxation, 128 runs (160 atoms): 133 to 767 s each on 16 vCPUs (AMD EPYC, Intel Xeon).", "HSE06 single point, 4 runs (160 atoms): 456 to 1,087 s each on 16 vCPUs (AMD EPYC, Intel Xeon)."]}